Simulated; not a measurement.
{"formula": "PbC12N4H10Br2", "space_group": "P-1", "property": "band gap", "method": {"name": "HSE06, without phonons or spin–orbit coupling, but for the values that name the coupling", "program": "dft", "known_error": "In our tests on 150 semiconductors to which it gave 1 to 4 eV, HSE06 missed the measured gap by 0.3 eV on average, and was up to about 1 eV too narrow in ionic ones."}, "notes": ["HSE06's band edges were sought on its k-mesh, at points where the ground state's bands lie at or near their edges, and where its own levels pointed to a narrower gap. So a place that symmetry doesn't fix is usually taken from those bands, and is only rough.", "The change that spin–orbit coupling makes to the gap is from HSE06 made self-consistent with it.", "In our tests on five halides of Tl or Pb, HSE06's gap with the coupling was 0.4 to 1.0 eV narrower than the measured one.", "Coordinates of k are in the reciprocal axes of the conventional cell."], "values": {"band_gap_eV": 2.49, "gap_type": "indirect", "valence_top_at": "near k = (0.13, 0.31, −0.39)", "conduction_bottom_at": "zone-boundary point k = (0, 0.5, −0.5)", "least_direct_gap_eV": 2.55, "least_direct_gap_at": "zone-boundary point k = (0, 0.5, −0.5)", "band_gap_with_spin_orbit_eV": 2.45, "least_direct_gap_with_spin_orbit_eV": 2.49}, "structure": {"cell": {"a": 4.106, "b": 9.303, "c": 10.614, "alpha": 108.6, "beta": 94.8, "gamma": 91.84}, "sites": [["Pb", "1a", 0, 0, 0], ["C", "2i", 0.0389, 0.4074, 0.8062], ["C", "2i", 0.0929, 0.3061, 0.876], ["C", "2i", 0.1729, 0.6383, 0.3114], ["C", "2i", 0.2418, 0.5304, 0.3823], ["C", "2i", 0.2452, 0.8805, 0.2795], ["C", "2i", 0.3155, 0.7867, 0.3551], ["N", "2i", 0.0463, 0.8351, 0.1653], ["N", "2i", 0.4851, 0.5581, 0.4728], ["H", "2i", 0.088, 0.425, 0.3542], ["H", "2i", 0.1579, 0.5209, 0.8421], ["H", "2i", 0.2541, 0.3376, 0.9684], ["H", "2i", 0.3534, 0.9959, 0.3086], ["H", "2i", 0.4804, 0.8258, 0.446], ["Br", "2i", 0.4489, 0.7902, 0.8299]], "relaxed_in": "r²SCAN+rVV10", "starting_structure": "a measured one from the Crystallography Open Database"}, "ground_state": {"method": "r²SCAN+rVV10", "program": "dft", "energy_above_hull_meV_per_atom": 253, "band_gap_eV": 1.76, "band_gap_with_spin_orbit_eV": 1.73, "magnetic_order": "none"}, "notes_on_the_results": {"notes": ["At their nearest, the two edges' k-points lie 0.24 Å⁻¹ apart."]}, "run_times": {"this_property": ["HSE06 single point with band energies, 2 runs (29 atoms): 21 s (12 k-points, bands at 1 k-point) and 38 s (30 k-points, bands at 7 k-points) on 16 vCPUs (AMD EPYC).", "HSE06+SOC single point with band energies (29 atoms, 12 k-points, bands at 1 k-point): 2.0 min on 16 vCPUs (AMD EPYC).", "Together these used 48 vCPU-minutes."]}}